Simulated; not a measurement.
{"formula": "NbFe4Ni15", "space_group": "P4/mmm", "property": "relaxed structure and formation energy", "method": {"name": "r²SCAN", "program": "dft", "known_error": "On magnetic metals in our tests, it missed measured formation enthalpies by 0.08 eV per atom and volumes by 2% on average. Its competing phases and elements may have used any of our builds. Put on one zero, their energies agreed within 0.13 meV per atom in nine of ten, but about one magnetic run in fifty ended in another state."}, "notes": ["A learned potential took the relaxation's first steps, and DFT finished it. No distortion of lower symmetry was looked for, except any that an order of spins or orbitals brings, so the crystal may be unstable against one.", "The hull is built from a list of measured and predicted phases of these elements, in the same method. Most of those were relaxed by a learned potential and then loosely by DFT, which in a few left the potential's cell as it was.", "In our tests the cohesive energies of 22 transition metals missed by 0.4 eV per atom on average, and a compound carries its elements' errors in proportion.", "The states at the Fermi level are averaged over about 0.1 eV.", "A label such as Fe1 counts that element's sites, in the structure's order.", "The formation energy is relative to bcc Nb, ferromagnetic bcc Fe and ferromagnetic fcc Ni.", "Our list of phases has no other structure of this formula, so none was compared.", "r²SCAN puts the magnetic metals Cr, Fe and Co too low in energy beside many of their compounds, so one that has been made can seem unstable, most of all where that element is among its competing phases. In our tests, the formation energies of CoSb, Co₂P, Zr₂Co, HfCo₂, FeGe, FeSi and Cr₃Si lay about 0.1 to 0.2 eV per atom above measured ones, but those of Pt's alloys with Cr or Fe (CrPt₃, FePt, FePt₃ and Fe₃Pt) lay about as far below.", "r²SCAN can give a metal moments that are too large, or that the real one lacks, and can choose the wrong order."], "caution": "Some of these results are doubtful; see the notes after them.", "structure": {"cell": {"a": 3.546, "c": 17.663}, "sites": [["Nb", "1a", 0, 0, 0], ["Fe", "2g", 0, 0, 0.206], ["Fe", "2g", 0, 0, 0.4016], ["Ni", "1c", 0.5, 0.5, 0], ["Ni", "2e", 0, 0.5, 0.5], ["Ni", "2h", 0.5, 0.5, 0.2036], ["Ni", "2h", 0.5, 0.5, 0.4014], ["Ni", "4i", 0, 0.5, 0.105], ["Ni", "4i", 0, 0.5, 0.3029]], "relaxed_in": "r²SCAN", "before_relaxation": {"source": "a calculated one from the Alexandria database", "space_group": "P4/mmm", "cell": {"a": 3.584, "c": 17.761}, "sites": [["Nb", "1a", 0, 0, 0], ["Fe", "2g", 0, 0, 0.2066], ["Fe", "2g", 0, 0, 0.402], ["Ni", "1c", 0.5, 0.5, 0], ["Ni", "2e", 0, 0.5, 0.5], ["Ni", "2h", 0.5, 0.5, 0.2042], ["Ni", "2h", 0.5, 0.5, 0.4016], ["Ni", "4i", 0, 0.5, 0.1053], ["Ni", "4i", 0, 0.5, 0.3033]]}}, "values": {"formation_energy_eV_per_atom": -0.141, "energy_above_hull_meV_per_atom": 19, "cohesive_energy_eV_per_atom": 4.89, "band_gap_eV": 0.0, "states_at_fermi_level_per_eV_per_atom": 0.57, "unenhanced_sommerfeld_coefficient_mJ_per_K2_per_mol_of_atoms": 1.34, "density_g_per_cm3": 8.95, "volume_Å3_per_atom": 11.11, "magnetic_order": "antiferromagnetic", "kind_of_order_is_decided_in_this_method": false, "net_moment_μB_per_formula_unit": 0.0, "dimensions_of_bonding": 3, "is_polar": false, "nearest_neighbours_Å": {"Fe–Ni": 2.46, "Ni–Ni": 2.48, "Nb–Ni": 2.51}, "neighbours": {"Nb": "12 Ni (4 at 2.51 and 8 at 2.57 Å) [cuboctahedron]", "Fe1 and Fe2": "12 Ni at 2.46 to 2.52 Å [cuboctahedron]", "Ni1": "4 Nb at 2.51 Å and 8 Ni at 2.57 Å [cuboctahedron]", "Ni2 and Ni6": "4 Fe at 2.46 to 2.49 Å and 8 Ni at 2.48 to 2.51 Å [cuboctahedron]", "Ni3 and Ni4": "8 Ni at 2.48 to 2.49 Å and 4 Fe at 2.51 Å [cuboctahedron]", "Ni5": "8 Ni (2 at 2.49, 4 at 2.51 and 2 at 2.57 Å), 2 Fe at 2.52 Å and 2 Nb at 2.57 Å [cuboctahedron]"}, "shortest_distances_of_other_pairs_Å": {"Fe–Fe": 3.46, "Nb–Nb": 3.55, "Nb–Fe": 3.64}, "lowest_mixture_of_other_formulas": [{"formula": "FeNi3", "space_group": "Pm-3m", "share_of_atoms": 0.8, "formation_energy_eV_per_atom": -0.13, "structure_is_from": "the Materials Project"}, {"formula": "NbNi3", "space_group": "Pmmn", "share_of_atoms": 0.2, "formation_energy_eV_per_atom": -0.281, "structure_is_from": "the Materials Project"}], "energy_above_that_mixture_meV_per_atom": 19}, "notes_on_the_results": {"notes": ["The relaxed crystal is itself among the listed phases, one from Alexandria.", "The magnetic order is undecided, since the lowest states are too close to rank with confidence."]}, "run_times": {"relaxation_and_ground_state": ["The learned potential PET-OMat, first guess at the structure, which DFT may not use (20 atoms): 10 s on 4 vCPUs (AMD EPYC).", "r²SCAN single point, 2 runs (20 atoms): 15 s (50 k-points, spin-polarised) and 33 s (256 k-points, light settings) on 4 vCPUs.", "r²SCAN single point, 31 runs (spin-polarised): from 10 s (20 atoms, 256 k-points, light settings) to 4.9 min (80 atoms, 64 k-points, light settings) on 16 vCPUs, summing to 39 min.", "r²SCAN relaxation (20 atoms, 256 k-points, spin-polarised, 5 steps): 31 s on 16 vCPUs (Intel Xeon).", "r²SCAN single point with band energies (40 atoms, 484 k-points, bands at 92 k-points, spin-polarised): 8.8 min on 16 vCPUs (Intel Xeon).", "Together these used 13 vCPU-hours."]}}